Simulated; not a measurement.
{"material": "amorphous SiO₂/largely crystalline HfO₂ with an oxide layer of 50% Eu and 50% Rb", "family": "dipole layers between amorphous silica and largely crystalline hafnia", "design": {"dopant": "Eu", "codopant": "Rb", "share": 50}, "added_cations_1e14_per_cm2": {"Eu": 3.63, "Rb": 3.63}, "method": "Learned potentials made this structure. NEP89 quenched the two films, and PET-MAD relaxed them, and then, with every mass set to 25 u, melted the middle of the stack at 5000 K, held it at 3200 K for 4.5 ps, cooled it to 1400 K in 9 ps and then to 100 K, and relaxed it. r²SCAN in VASP at 420 eV (PAW, Γ point, dipole correction) then relaxed it for up to 12 steps, towards 0.12 eV/Å. Atoms tagged 0 stayed where the potentials put them, and those tagged 2 moved as one body. A threshold shift is the vacuum step of a blank, which is the same stack with a layer of HfO₂, less this stack's. The learned potential is poor for open 4f shells, so it melted Y in place of Eu, and only the DFT relaxation tells the two apart. There Eu is trivalent, with its 4f electrons held in the core, so their levels are left out of the gap. Our DFT code has no PAW file of Eu, Gd or Yb with 4f in the core, so VASP calculated these cells. The undoped ones are our DFT code's.", "check_against_measurements": "This method missed its check: for six elements, differences between mean shifts were 0.32 V off, where 0.25 was allowed and predicting no change gives 0.44. That supports a large change's direction, and not its size. The other quantities are unchecked. No measured shift was compared for Eu. No measured shift was compared for Rb.", "limits": "There is no silicon channel, gate metal or fixed charge, and the layer was put at the interface by hand. The potentials have no explicit long-range electrostatics. PET-MAD's energies favour large dipoles more than r²SCAN's do, so it probably exaggerates differences between layers. The slab's free faces can set its gap. The melt's height is fixed by an assumed volume for each oxide, which the added thickness mostly repeats.", "note": "This is one small glass. Its step scatters from glass to glass by 0.6 to 1.2 V, depending on the layer, so only the mean of many is a prediction. A state's shares are of its weight inside VASP's PAW spheres, and another division would give other shares.", "zero_of_the_shifts": "The blank only adds HfO₂ to HfO₂, which should shift nothing, yet its vacuum step lies 0.26 ± 0.05 V from that of the stack with no layer, for an unknown cause. So the zero of these shifts is unsure by about that much, and those from the blank were mostly more negative than the measured ones.", "threshold_shift_of_all_cells_V": {"mean": -1.35, "standard_error": 0.097, "cells": 124, "mean_from_the_stack_with_no_layer": -1.085}, "r2SCAN": {"vacuum_step_hafnia_less_silica_eV": -0.022, "slab_gap_eV": 4.12, "highest_filled_state_shares": {"O": 0.96, "Si": 0.01, "Hf": 0.0, "Rb": 0.02, "Eu": 0.0}, "lowest_empty_state_shares": {"O": 0.5, "Si": 0.44, "Hf": 0.0, "Rb": 0.01, "Eu": 0.05}, "threshold_shift_V": -1.395, "largest_force_left_eV_per_angstrom": 0.069, "dopants": {"Eu": {"effective_coordination_number": 4.86, "oxygen_bond_angstrom": 2.275, "share_of_its_oxygens_on_Si": 0.6, "share_of_its_oxygens_on_Hf": 0.47}, "Rb": {"effective_coordination_number": 5.35, "oxygen_bond_angstrom": 2.852, "share_of_its_oxygens_on_Si": 0.74, "share_of_its_oxygens_on_Hf": 0.35}}, "Si_O_Si_bridges": 42, "oxygens_on_one_Si": 12, "O_O_bonds": 0}, "structure_from_the_learned_potentials": {"cell_angstrom": [10.5, 10.5, 29.0], "elements": "O O O O O O Si O O O O O Si Si O O Si O O Si O O Si Si O O O Si O Si Si O O O O O Si O O O Si O O Si Si Si O Si Si Si Si Si O O Si Si O O O O O Si O O Si O O O O O O O Hf O Hf Hf O Hf Hf Hf O Hf O O O O O O O Hf Hf O Hf Hf O O O O Hf O O O Hf O O O O Hf O O O O O Hf O O O Hf Hf Hf O Hf O O O Hf Hf O O O O O O O O O O Hf Hf O O O Hf O Rb Eu O O Rb O Rb O Eu O O Rb O Eu O Eu", "tags": "1101110100001111010000111111010101100110101000101111100111111001100000012111212122221221212121112122112121121112211121111222212211221222212111221111111111111111", "positions_angstrom": [[9.838, 3.718, 10.473], [1.594, 9.42, 14.133], [5.738, 10.232, 6.113], [5.432, 7.095, 13.972], [1.234, 8.199, 11.717], [4.374, 2.557, 9.714], [6.43, 6.566, 7.341], [0.742, 5.623, 11.554], [1.25, 0.537, 7.226], [0.655, 1.933, 5.106], [3.642, 8.702, 6.551], [6.142, 5.999, 8.863], [6.096, 2.586, 12.469], [4.889, 6.486, 9.828], [10.057, 1.257, 8.868], [4.593, 9.269, 12.758], [0.728, 7.141, 7.742], [2.111, 1.626, 9.354], [9.621, 7.134, 5.196], [8.644, 1.46, 8.08], [10.139, 5.967, 7.5], [3.02, 0.403, 5.433], [3.83, 3.68, 10.788], [10.238, 1.493, 12.694], [7.119, 8.569, 12.525], [9.05, 1.478, 11.546], [9.677, 9.059, 13.168], [10.439, 6.744, 16.631], [0.461, 9.756, 5.0], [5.582, 7.978, 12.661], [0.999, 1.764, 8.263], [4.102, 5.156, 10.233], [2.16, 6.698, 7.09], [1.082, 7.199, 9.314], [7.244, 3.247, 11.475], [4.944, 6.432, 6.627], [1.363, 0.512, 5.61], [7.877, 2.36, 9.188], [7.767, 9.256, 14.973], [7.773, 0.113, 7.854], [3.654, 1.128, 9.388], [8.379, 9.39, 5.684], [6.524, 2.581, 13.997], [7.14, 9.61, 6.741], [4.124, 10.233, 6.49], [3.674, 7.267, 7.262], [5.859, 1.032, 11.975], [10.28, 2.947, 6.09], [0.403, 7.096, 10.808], [8.299, 8.383, 13.684], [0.764, 9.319, 12.771], [8.537, 2.714, 10.645], [0.374, 3.039, 12.697], [0.056, 8.493, 7.147], [9.87, 8.713, 5.694], [4.402, 0.291, 12.191], [0.749, 0.34, 12.133], [9.374, 7.35, 10.704], [4.728, 3.476, 12.143], [0.002, 7.989, 15.714], [9.657, 1.191, 14.141], [9.252, 5.818, 6.143], [8.962, 2.128, 6.628], [5.345, 7.254, 11.177], [0.695, 4.022, 11.416], [9.746, 4.379, 5.5], [3.961, 7.389, 8.857], [6.796, 8.162, 7.404], [7.65, 5.815, 6.549], [4.055, 0.388, 7.984], [0.745, 3.134, 7.406], [3.808, 0.16, 10.666], [5.179, 6.764, 22.469], [8.936, 6.033, 16.641], [5.135, 0.418, 18.352], [8.598, 5.909, 18.661], [5.178, 2.88, 23.943], [6.897, 8.496, 19.83], [3.428, 4.176, 23.573], [1.73, 0.497, 18.435], [1.679, 2.881, 23.945], [6.93, 9.427, 23.57], [10.429, 0.397, 22.184], [6.929, 2.926, 21.988], [5.142, 9.554, 19.955], [5.181, 8.132, 23.94], [5.178, 0.073, 23.995], [3.382, 4.484, 18.234], [3.427, 2.926, 21.988], [1.769, 5.689, 18.678], [3.429, 9.427, 23.57], [6.99, 9.843, 18.267], [6.926, 4.176, 23.573], [0.102, 3.019, 19.929], [5.128, 1.692, 20.311], [5.102, 4.235, 20.049], [3.429, 0.398, 22.181], [3.396, 9.686, 18.107], [8.677, 6.763, 22.47], [10.432, 8.177, 21.984], [1.676, 9.559, 19.983], [8.656, 2.034, 20.238], [10.429, 9.424, 23.572], [1.73, 1.716, 20.314], [3.43, 5.649, 22.183], [0.042, 1.838, 18.372], [3.446, 1.732, 18.313], [1.678, 6.762, 22.468], [7.208, 4.579, 18.83], [6.934, 7.183, 18.254], [6.775, 1.827, 18.276], [8.679, 8.132, 23.941], [8.678, 0.073, 24.0], [6.72, 2.968, 19.893], [10.138, 4.632, 18.866], [8.706, 9.611, 20.109], [10.43, 2.924, 21.991], [8.648, 0.593, 18.554], [10.441, 8.529, 19.845], [3.438, 3.084, 19.81], [10.485, 7.16, 18.284], [5.18, 1.513, 22.47], [3.43, 8.176, 21.986], [1.678, 5.322, 23.996], [5.178, 5.322, 23.997], [5.118, 5.708, 18.558], [1.679, 1.513, 22.472], [8.68, 2.882, 23.945], [1.759, 4.245, 20.129], [10.356, 9.83, 18.151], [8.675, 5.322, 23.999], [6.927, 5.649, 22.183], [1.631, 7.02, 20.309], [6.932, 8.177, 21.985], [1.678, 8.131, 23.939], [6.931, 0.401, 22.182], [1.68, 0.072, 23.998], [3.43, 8.412, 19.804], [10.428, 4.176, 23.574], [5.188, 0.341, 16.256], [5.233, 7.038, 20.294], [8.698, 7.038, 20.326], [8.681, 1.514, 22.473], [10.426, 5.649, 22.185], [3.723, 4.664, 14.962], [3.268, 10.379, 15.171], [3.42, 6.959, 18.416], [3.611, 1.024, 13.365], [7.753, 5.758, 11.788], [1.15, 5.666, 16.659], [10.144, 3.363, 15.908], [5.564, 5.595, 16.654], [6.886, 7.01, 15.812], [8.716, 0.906, 16.593], [8.305, 6.861, 14.133], [8.247, 9.593, 10.357], [2.223, 3.592, 11.02], [10.299, 10.095, 15.676], [1.648, 0.592, 16.374], [7.065, 0.86, 15.278]]}, "structure_after_r2SCAN": {"cell_angstrom": [10.5, 10.5, 29.0], "elements": "O O O O O O Si O O O O O Si Si O O Si O O Si O O Si Si O O O Si O Si Si O O O O O Si O O O Si O O Si Si Si O Si Si Si Si Si O O Si Si O O O O O Si O O Si O O O O O O O Hf O Hf Hf O Hf Hf Hf O Hf O O O O O O O Hf Hf O Hf Hf O O O O Hf O O O Hf O O O O Hf O O O O O Hf O O O Hf Hf Hf O Hf O O O Hf Hf O O O O O O O O O O Hf Hf O O O Hf O Rb Eu O O Rb O Rb O Eu O O Rb O Eu O Eu", "tags": "1101110100001111010000111111010101100110101000101111100111111001100000012111212122221221212121112122112121121112211121111222212211221222212111221111111111111111", "positions_angstrom": [[9.734, 3.796, 10.429], [1.55, 9.497, 14.076], [5.738, 10.232, 6.113], [5.406, 7.098, 13.966], [1.178, 8.271, 11.676], [4.312, 2.598, 9.655], [6.43, 6.566, 7.341], [0.642, 5.69, 11.525], [1.25, 0.537, 7.226], [0.655, 1.933, 5.106], [3.642, 8.702, 6.551], [6.142, 5.999, 8.863], [6.019, 2.687, 12.448], [4.889, 6.486, 9.827], [10.051, 1.268, 8.868], [4.597, 9.281, 12.741], [0.728, 7.141, 7.742], [2.088, 1.573, 9.367], [9.621, 7.134, 5.196], [8.644, 1.46, 8.08], [10.139, 5.967, 7.5], [3.02, 0.403, 5.433], [3.743, 3.705, 10.732], [10.155, 1.572, 12.654], [7.098, 8.564, 12.519], [8.954, 1.572, 11.521], [9.629, 9.134, 13.103], [10.439, 6.797, 16.634], [0.461, 9.756, 5.0], [5.566, 7.981, 12.656], [0.999, 1.764, 8.263], [4.074, 5.175, 10.209], [2.16, 6.698, 7.09], [1.091, 7.208, 9.304], [7.113, 3.33, 11.378], [4.944, 6.432, 6.627], [1.363, 0.512, 5.61], [7.835, 2.377, 9.139], [7.76, 9.342, 14.943], [7.773, 0.113, 7.854], [3.646, 1.131, 9.386], [8.379, 9.39, 5.684], [6.479, 2.824, 13.958], [7.14, 9.61, 6.741], [4.124, 10.233, 6.49], [3.674, 7.267, 7.262], [5.856, 1.088, 12.058], [10.28, 2.947, 6.09], [0.354, 7.168, 10.77], [8.285, 8.442, 13.675], [0.713, 9.403, 12.725], [8.435, 2.789, 10.602], [0.317, 3.104, 12.63], [0.056, 8.493, 7.147], [9.87, 8.713, 5.694], [4.402, 0.318, 12.235], [0.667, 0.422, 12.083], [9.332, 7.447, 10.592], [4.592, 3.465, 12.107], [0.013, 8.015, 15.677], [9.565, 1.286, 14.101], [9.252, 5.818, 6.143], [8.962, 2.128, 6.628], [5.342, 7.25, 11.174], [0.61, 4.092, 11.351], [9.746, 4.379, 5.5], [3.961, 7.389, 8.857], [6.796, 8.162, 7.404], [7.65, 5.815, 6.549], [4.055, 0.388, 7.984], [0.745, 3.134, 7.406], [3.859, 0.204, 10.684], [5.169, 6.876, 22.44], [8.943, 6.072, 16.652], [5.134, 0.518, 18.368], [8.588, 6.005, 18.668], [5.168, 2.992, 23.914], [6.89, 8.592, 19.82], [3.419, 4.288, 23.544], [1.72, 0.592, 18.449], [1.669, 2.993, 23.916], [6.92, 9.539, 23.541], [10.419, 0.509, 22.155], [6.919, 3.038, 21.959], [5.122, 9.636, 19.929], [5.171, 8.244, 23.911], [5.169, 0.184, 23.966], [3.374, 4.577, 18.255], [3.417, 3.037, 21.959], [1.764, 5.775, 18.692], [3.419, 9.538, 23.541], [6.984, 9.945, 18.282], [6.917, 4.288, 23.544], [0.088, 3.112, 19.914], [5.124, 1.788, 20.299], [5.087, 4.307, 20.042], [3.419, 0.51, 22.152], [3.385, 9.77, 18.075], [8.667, 6.874, 22.442], [10.422, 8.289, 21.955], [1.669, 9.646, 19.956], [8.647, 2.123, 20.218], [10.419, 9.536, 23.542], [1.716, 1.812, 20.3], [3.42, 5.761, 22.154], [0.044, 1.925, 18.365], [3.433, 1.808, 18.322], [1.668, 6.874, 22.439], [7.203, 4.698, 18.895], [6.945, 7.279, 18.248], [6.758, 1.927, 18.27], [8.669, 8.243, 23.912], [8.668, 0.185, 23.97], [6.712, 3.061, 19.884], [10.11, 4.734, 18.903], [8.699, 9.708, 20.097], [10.42, 3.036, 21.962], [8.635, 0.686, 18.566], [10.428, 8.624, 19.831], [3.422, 3.171, 19.805], [10.474, 7.252, 18.269], [5.17, 1.625, 22.441], [3.42, 8.288, 21.957], [1.669, 5.434, 23.967], [5.168, 5.434, 23.968], [5.105, 5.772, 18.588], [1.669, 1.624, 22.443], [8.67, 2.994, 23.916], [1.743, 4.325, 20.11], [10.337, 9.92, 18.154], [8.665, 5.434, 23.97], [6.918, 5.76, 22.154], [1.62, 7.12, 20.288], [6.922, 8.289, 21.956], [1.668, 8.243, 23.91], [6.921, 0.512, 22.153], [1.67, 0.184, 23.969], [3.418, 8.504, 19.78], [10.418, 4.288, 23.545], [5.2, 0.44, 16.292], [5.227, 7.133, 20.276], [8.7, 7.145, 20.309], [8.671, 1.626, 22.444], [10.417, 5.761, 22.156], [3.723, 4.652, 15.024], [3.27, 10.319, 15.265], [3.413, 7.045, 18.406], [3.6, 1.021, 13.416], [7.832, 5.802, 11.81], [1.155, 5.722, 16.683], [10.178, 3.406, 15.92], [5.556, 5.603, 16.696], [6.883, 7.054, 15.832], [8.688, 1.022, 16.614], [8.335, 6.918, 14.12], [8.115, 9.675, 10.391], [2.122, 3.668, 10.888], [10.262, 10.167, 15.684], [1.64, 0.675, 16.392], [7.047, 1.02, 15.234]]}, "run_times": ["melt and quench of 2 cells with the learned potential PET-MAD, 64 runs (160 atoms): 1,997 to 6,272 s each on 4 vCPUs (AMD EPYC, Intel Xeon).", "r²SCAN relaxation in VASP, 124 runs (160 atoms): 859 to 5,820 s each on 16 vCPUs (AMD EPYC, Intel Xeon).", "HSE06 single point in VASP, 4 runs (160 atoms): 1,174 to 1,704 s each on 16 vCPUs (AMD EPYC).", "r²SCAN relaxation in VASP, with no result as it passed its time limit: 24,004 s on 16 vCPUs (AMD EPYC)."]}